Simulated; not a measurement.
{"series": "dissociative adsorption, as the crystal changes (reaction: AsH₃(g) → AsH₂* + H*; face: (001)-β2(2×4); cover of the other sites: none; at the two atoms of one dimer (bare As and bare As))", "what_changes": "the crystal", "about": "These values are gathered from the members' own records, and the series may have further members that aren't given here. A pair of members is compared in the methods that have both. The methods disagree on it if two put it in opposite orders, each by more than any stated margin, and it's otherwise too close to tell if one is within that margin. Signs are counted likewise. A percentage is null where the mean size is within the margin. Agreement between methods doesn't show that they're right.", "quantities": [{"quantity": "the barrier from the lowest earlier minimum on the surface to the saddle, in eV"}, {"quantity": "the largest rise on the whole way from the reactants to the products, any desorption included, in eV"}, {"quantity": "the saddle's energy from the gas, in eV"}, {"quantity": "the adsorption energy, in eV", "methods_and_checks": ["Plane-wave PAW DFT on slabs in the DFT code, with no zero-point terms. A learned potential proposed the structures, r²SCAN+rVV10 converged them, and any other method is a single point on those. This sort of step missed our check against measurements. Against 3 measured activation energies of hydrides' and HCl's sticking on Si(001) and Ge(001), with zero-point terms added and the lowest of our mechanisms for each, r²SCAN+rVV10 was off by 0.33 eV on average (98% of their mean size), and too low in each. On the same structures the error was 0.26 eV (77%) in HSE06-D3(BJ), 0.21 eV (62%) in rev-vdW-DF2, 0.19 eV (57%) in RPBE. An apparent activation energy of sticking is only a rough measure of the saddle's energy from the gas. RPBE has no dispersion term, so can put a state that dispersion binds, as it does a large adsorbed molecule, far too high. The methods' agreement is therefore also counted without it."], "members": [{"member": "GaAs", "note": "Its own record lists a doubt. ", "r²SCAN+rVV10": -0.68, "HSE06-D3(BJ)": -0.87, "rev-vdW-DF2": -0.52, "RPBE": -0.05}, {"member": "InAs", "note": "Its own record lists a doubt. Its barrier is out of a deeper well, in which a bond has already changed. ", "r²SCAN+rVV10": -0.55, "HSE06-D3(BJ)": -0.71, "rev-vdW-DF2": -0.4, "RPBE": 0.0}], "agreement": {"margin": 0.03, "all methods but RPBE": {"on_each_member's_sign": {"agree": 2, "disagree": 0}, "on_each_pair's_order": {"agree": 1, "disagree": 0}}, "all methods": {"on_each_member's_sign": {"agree": 1, "disagree": 0, "too_close_to_tell": 1}, "on_each_pair's_order": {"agree": 1, "disagree": 0}}, "HSE06-D3(BJ) against r²SCAN+rVV10": {"on_each_member's_sign": {"agree": 2, "disagree": 0}, "on_each_pair's_order": {"agree": 1, "disagree": 0}, "mean_difference": -0.175, "mean_absolute_difference_as_percent_of_the_mean_size": 28.5, "mean_absolute_difference_in_changes_between_members_as_percent_of_their_mean_size": 23.1}, "rev-vdW-DF2 against r²SCAN+rVV10": {"on_each_member's_sign": {"agree": 2, "disagree": 0}, "on_each_pair's_order": {"agree": 1, "disagree": 0}, "mean_difference": 0.155, "mean_absolute_difference_as_percent_of_the_mean_size": 25.2, "mean_absolute_difference_in_changes_between_members_as_percent_of_their_mean_size": 7.7}, "RPBE against r²SCAN+rVV10": {"on_each_member's_sign": {"agree": 1, "disagree": 0, "too_close_to_tell": 1}, "on_each_pair's_order": {"agree": 1, "disagree": 0}, "mean_difference": 0.59, "mean_absolute_difference_as_percent_of_the_mean_size": 95.9, "mean_absolute_difference_in_changes_between_members_as_percent_of_their_mean_size": 61.5}}}, {"quantity": "the reaction energy, in eV", "methods_and_checks": ["Plane-wave PAW DFT on slabs in the DFT code, with no zero-point terms. A learned potential proposed the structures, r²SCAN+rVV10 converged them, and any other method is a single point on those. This sort of step missed our check against measurements. Against 3 measured activation energies of hydrides' and HCl's sticking on Si(001) and Ge(001), with zero-point terms added and the lowest of our mechanisms for each, r²SCAN+rVV10 was off by 0.33 eV on average (98% of their mean size), and too low in each. On the same structures the error was 0.26 eV (77%) in HSE06-D3(BJ), 0.21 eV (62%) in rev-vdW-DF2, 0.19 eV (57%) in RPBE. An apparent activation energy of sticking is only a rough measure of the saddle's energy from the gas. RPBE has no dispersion term, so can put a state that dispersion binds, as it does a large adsorbed molecule, far too high. The methods' agreement is therefore also counted without it."], "members": [{"member": "GaAs", "note": "Its own record lists a doubt. ", "r²SCAN+rVV10": -0.55, "HSE06-D3(BJ)": -0.76, "rev-vdW-DF2": -0.4, "RPBE": 0.18}, {"member": "InAs", "note": "Its own record lists a doubt. Its barrier is out of a deeper well, in which a bond has already changed. ", "r²SCAN+rVV10": -0.71, "HSE06-D3(BJ)": -0.92, "rev-vdW-DF2": -0.54, "RPBE": -0.04}], "agreement": {"margin": 0.03, "all methods but RPBE": {"on_each_member's_sign": {"agree": 2, "disagree": 0}, "on_each_pair's_order": {"agree": 1, "disagree": 0}}, "all methods": {"on_each_member's_sign": {"agree": 1, "disagree": 1}, "on_each_pair's_order": {"agree": 1, "disagree": 0}}, "HSE06-D3(BJ) against r²SCAN+rVV10": {"on_each_member's_sign": {"agree": 2, "disagree": 0}, "on_each_pair's_order": {"agree": 1, "disagree": 0}, "mean_difference": -0.21, "mean_absolute_difference_as_percent_of_the_mean_size": 33.3, "mean_absolute_difference_in_changes_between_members_as_percent_of_their_mean_size": 0.0}, "rev-vdW-DF2 against r²SCAN+rVV10": {"on_each_member's_sign": {"agree": 2, "disagree": 0}, "on_each_pair's_order": {"agree": 1, "disagree": 0}, "mean_difference": 0.16, "mean_absolute_difference_as_percent_of_the_mean_size": 25.4, "mean_absolute_difference_in_changes_between_members_as_percent_of_their_mean_size": 12.5}, "RPBE against r²SCAN+rVV10": {"on_each_member's_sign": {"agree": 1, "disagree": 1}, "on_each_pair's_order": {"agree": 1, "disagree": 0}, "mean_difference": 0.7, "mean_absolute_difference_as_percent_of_the_mean_size": 111.1, "mean_absolute_difference_in_changes_between_members_as_percent_of_their_mean_size": 37.5}}}]}